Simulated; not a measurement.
{"formula": "Sr3Ag2Au9", "space_group": "Immm", "property": "optical response and colour of a metal", "method": {"name": "r²SCAN", "program": "dft", "known_error": "In our tests on 21 metals, its reflectance near 633 nm missed the measured one by 4 percentage points in the median, but by 19 to 28 in copper, TiN and AuAl₂, and in an earlier test by 38 in VN."}, "notes": ["The spectrum is that of independent particles, without local fields or spin–orbit coupling. The free electrons' damping isn't calculated, but taken as 0.1 eV. The transitions between bands are smeared by 0.1 eV, and their lifetimes, which would smooth peaks and dips, are left out.", "A reflectance is a flat surface's at normal incidence, and the colour is that of its mirror reflection in daylight. They and ε are means over polarisations. The film is free-standing and has that mean ε, and the sunlight is AM1.5G. The sphere is far smaller than the wavelength, and a value for a range is a mean over photon energy.", "r²SCAN puts the filled d bands of Au too high, so any transitions from them begin too low, in a true metal by some tenths of an eV.", "The lowest plasmon is taken as the first energy at which ε₁ rises through zero with an ε₂ under 2, or under 5 if that zero is sharp."], "structure": {"cell": {"a": 4.602, "b": 9.923, "c": 13.71}, "sites": [["Sr", "2a", 0, 0, 0], ["Sr", "4i", 0, 0, 0.2975], ["Ag", "4h", 0, 0.1854, 0.5], ["Au", "2d", 0.5, 0, 0.5], ["Au", "8l", 0, 0.2809, 0.1259], ["Au", "8l", 0, 0.3627, 0.3357]], "relaxed_in": "r²SCAN", "starting_structure": "a calculated one from the Alexandria database"}, "values": {"unscreened_plasma_energy_of_free_electrons_eV": 4.04, "least_unscreened_plasma_energy_over_polarisations_eV": 3.49, "polarisation_of_plasmon_and_onset": "along a", "lowest_plasmon_eV": null, "interband_onset_eV": null, "reflectance_percent": {"450 nm": 45, "550 nm": 55, "633 nm": 67, "650 nm": 68}, "permittivity_at_633_nm": {"ε1": -9.1, "ε2": 10}, "interband_ε2": {"0.5 eV": 62, "0.75 eV": 58, "1 eV": 35, "1.25 eV": 28, "1.5 eV": 22, "2 eV": 9.6, "3 eV": 7.2, "5 eV": 4.7}, "plasmonic_quality_−ε1/ε2_at_633_nm": 0.89, "colour_CIELAB": {"L*": 80, "a*": 3, "b*": 11, "C*": 12}, "sunlight_absorbed_by_an_opaque_piece_percent": 36, "daylight_through_a_10_nm_film_percent": 41, "width_of_hyperbolic_range_eV": 0.0, "absorption_of_a_small_sphere_in_water_um2_per_um3": {"400 to 700 nm": 29, "700 to 1350 nm": 4.8}, "mean_interband_ε2_from_800_to_2500_nm": 40}, "ground_state": {"method": "r²SCAN", "program": "dft", "energy_above_hull_meV_per_atom": 11, "magnetic_order": "none"}, "notes_on_the_results": {"notes": ["The free electrons' plasma energy is 4.04 eV (4.9 along a, 3.5 along b and 3.5 along c). The plasmon is given for light polarised along a, where the crystal conducts best. That polarisation's ε₁ first rises through zero at 6.94 eV, but with an ε₂ of 2.2 that is too damped to count as a plasmon. With such a loss a zero counts only if its width is under a fifth of its energy, and this one's width is 2.34 eV. That polarisation has no plasmon up to 23 eV.", "For light polarised along a, the ε₂ of the transitions between bands is already over 1 at 0.3 eV, the lowest energy that is looked at, so no onset is given.", "At 633 nm, by axis, ε is −7.9 + 9.7i along a, −12 + 7.9i along b and −7.5 + 13i along c. Depending on the polarisation, it reflects 63% along a, 75% along b and 61% along c, a contrast of 14 points.", "The absorption of a small sphere of it in water has no strong, clear peak between 0.5 and 5 eV, but rises to 91 μm² per μm³ by 5 eV. The sphere's plasmon needs ε₁ near −3.5 and a small ε₂.", "From 6.95 eV to 7.55 eV, ε₁ is negative for one polarisation and positive for another, and that is the widest of several such stretches. But to count as hyperbolic it has to be larger in size than ε₂ in both, and no such range is 0.05 eV wide. Within that stretch it comes nearest at 7.36 eV, where ε is 0.10 + 2.3i along a, −0.18 + 2.5i along b and 0.30 + 2.1i along c."]}, "run_times": {"this_property": ["r²SCAN single point with independent-particle optics (14 atoms, 288 k-points, 144-point k-mesh for the optics, 225 bands, k·p interpolation between the k-points): 81 s on 16 vCPUs (Intel Xeon)."]}}